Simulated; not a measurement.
{"formula": "Tl4ZrS4", "space_group": "P-1", "property": "effective masses", "method": {"name": "r²SCAN+rVV10 without spin–orbit coupling or phonons, as the bare bands' conductivity masses, averaged over each edge's carriers at 300 K", "program": "The DFT code and BoltzTraP2 26.3.1", "known_error": "In our tests against HSE06 with spin–orbit coupling, r²SCAN's mean masses were 8% off for the electrons of 12 semiconductors and 13% off for the holes of nine, which were mostly too light."}, "notes": ["A carrier's mass is the harmonic mean over directions.", "The distance to the next band is the least at one k-point, among the states within 0.1 eV of the edge.", "Spin–orbit coupling on its heavy atoms can change the masses markedly.", "Coordinates of k are in the reciprocal axes of the conventional cell.", "The remaining notes are on the crystal's structure and ground state.", "The gap in r²SCAN+rVV10 is typically 20 to 30% too narrow, by our tests.", "With spin–orbit coupling a gap in r²SCAN+rVV10 is usually too narrow, so it needn't be nearer the real one than the gap without."], "caution": "The crystal's structure or ground state is in some doubt; see the notes after the results.", "values": {"electron_mass_mₑ": 0.85, "electron_masses_by_direction_mₑ": {"at 18° from c": 0.53, "at 23° from [1−10]": 0.82, "at 31° from the normal to the bc plane": 2.4}, "electron_density_of_states_mass_mₑ": 1.2, "effective_density_of_conduction_states_at_300_K_per_cm3": 3.2e+19, "conduction_bottom_at": "zone-boundary point k = (0.5, 0, 0)", "distance_to_the_next_conduction_band_eV": 0.14, "hole_mass_mₑ": 1.8, "hole_masses_by_direction_mₑ": {"at 16° from [1−10]": 1.2, "at 13° from the normal to the ab plane": 1.9, "at 10° from [110]": 3.0}, "hole_density_of_states_mass_mₑ": 3.1, "effective_density_of_valence_states_at_300_K_per_cm3": 1.3e+20, "valence_top_at": "zone-boundary point k = (0.5, −0.5, 0)", "distance_to_the_next_valence_band_eV": 0.01}, "structure": {"cell": {"a": 9.045, "b": 9.04, "c": 15.507, "alpha": 103.93, "beta": 105.12, "gamma": 90.19}, "sites": [["Tl", "2i", 0.051, 0.584, 0.801], ["Tl", "2i", 0.2209, 0.2236, 0.4005], ["Tl", "2i", 0.2238, 0.5882, 0.5978], ["Tl", "2i", 0.2274, 0.9497, 0.7962], ["Tl", "2i", 0.2288, 0.4006, 0.9935], ["Tl", "2i", 0.3808, 0.5945, 0.3926], ["Tl", "2i", 0.3924, 0.2048, 0.1941], ["Tl", "2i", 0.3946, 0.7798, 0.999], ["Tl", "2i", 0.4149, 0.9616, 0.5998], ["Tl", "2i", 0.4194, 0.4028, 0.8], ["Zr", "1a", 0, 0, 0], ["Zr", "2i", 0.0172, 0.1829, 0.5996], ["Zr", "2i", 0.1745, 0.8072, 0.1994], ["S", "2i", 0.0605, 0.5485, 0.4031], ["S", "2i", 0.0672, 0.8934, 0.5791], ["S", "2i", 0.071, 0.7304, 0.0201], ["S", "2i", 0.0891, 0.0821, 0.1792], ["S", "2i", 0.0979, 0.2375, 0.7778], ["S", "2i", 0.2386, 0.5347, 0.1958], ["S", "2i", 0.2538, 0.886, 0.3787], ["S", "2i", 0.275, 0.0718, 0.9977], ["S", "2i", 0.2903, 0.2522, 0.6041], ["S", "2i", 0.4438, 0.8788, 0.1962]], "relaxed_in": "r²SCAN+rVV10", "starting_structure": "a measured one from the Crystallography Open Database"}, "ground_state": {"method": "r²SCAN+rVV10", "program": "dft", "energy_above_hull_meV_per_atom": 0, "magnetic_order": "none"}, "notes_on_the_results": {"notes": ["The remaining notes are on the crystal's structure and ground state.", "The ground state's band edges weren't searched for again with spin–orbit coupling, so its gap with that may be too wide."]}, "run_times": {"this_property": ["r²SCAN+rVV10 single point with band energies, 6 runs (45 atoms, 12 k-points): from 17 s (bands at 1 k-point) to 4.6 min (bands at 320 k-points) on 16 vCPUs (Intel Xeon), summing to 14 min.", "BoltzTraP2, band interpolation and Boltzmann transport (45 atoms, 14 bands, 511 irreducible k-points): 5 s on 4 vCPUs (AMD EPYC).", "Together these used 3.8 vCPU-hours."]}}